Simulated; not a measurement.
{"formula": "BaCuCr2O8", "space_group": "P-1", "property": "effective masses", "method": {"name": "r²SCAN without spin–orbit coupling or phonons, as the bare bands' conductivity masses, averaged over each edge's carriers at 300 K", "program": "The DFT code and BoltzTraP2 26.3.1", "known_error": "We have no test on magnets or on bands as narrow as its electrons' and holes', whose masses depend strongly on the functional, and whose real carriers often hop as small polarons."}, "notes": ["A carrier's mass is the harmonic mean over directions.", "The distance to the next band is the least at one k-point, among the states within 0.1 eV of the edge.", "A density-of-states mass is that of one band with both spins which would hold as many carriers.", "The moments are held in their order, which a real crystal may have lost at 300 K. Another order, even of nearly the same energy, can halve or double a heavy mass.", "Values are capped at 50 mₑ. A heavier mass is only rough, and the interpolation's noise can make it far too light.", "Coordinates of k are in the reciprocal axes of the conventional cell.", "The remaining notes are on the crystal's structure and ground state.", "r²SCAN can choose the wrong magnetic order, or give one to a crystal that really has none."], "caution": "Some of these results are doubtful; see the notes after them.", "structure": {"cell": {"a": 4.948, "b": 4.98, "c": 7.794, "alpha": 88.6, "beta": 71.89, "gamma": 62.12}, "sites": [["Ba", "1a", 0, 0, 0], ["Cu", "1g", 0, 0.5, 0.5], ["Cr", "2i", 0.4981, 0.2602, 0.729], ["O", "2i", 0.1445, 0.748, 0.3394], ["O", "2i", 0.2219, 0.5356, 0.6579], ["O", "2i", 0.3587, 0.3293, 0.953], ["O", "2i", 0.4634, 0.0714, 0.3232]], "relaxed_in": "r²SCAN", "starting_structure": "a calculated one from the Alexandria database"}, "values": {"electron_mass_mₑ": 11, "electron_masses_by_direction_mₑ": {"at 5° from a": 4.4, "at 7° from the normal to the ac plane": 37, "at 4° from the normal to the ab plane": "over 50"}, "electron_density_of_states_mass_mₑ": 9.4, "effective_density_of_conduction_states_at_300_K_per_cm3": 7.2e+20, "conduction_bottom_at": "near k = (0.07, −0.16, 0.12)", "distance_to_the_next_conduction_band_of_its_spin_eV": 0.99, "distance_to_the_conduction_bottom_of_the_other_spin_eV": 1.03, "hole_mass_mₑ": 4.5, "hole_masses_by_direction_mₑ": {"at 11° from the normal to the ac plane": 1.8, "at 9° from a": 9.3, "at 5° from the normal to the ab plane": "over 50"}, "hole_density_of_states_mass_mₑ": 4.1, "effective_density_of_valence_states_at_300_K_per_cm3": 2e+20, "valence_top_at": "zone-boundary point k = (0, 0.5, 0)", "distance_to_the_next_valence_band_of_its_spin_eV": 0.86, "distance_to_the_valence_top_of_the_other_spin_eV": 0.41}, "ground_state": {"method": "r²SCAN", "program": "dft", "energy_above_hull_meV_per_atom": 36, "magnetic_order": "ferromagnetic", "kind_of_order_is_decided_in_this_method": false}, "notes_on_the_results": {"notes": ["Electrons, whose edge lies at a point near k = (0.07, −0.16, 0.12): 4.43 mₑ at 5° from a, 36.9 at 7° from the normal to the ac plane and 77 at 4° from the normal to the ab plane, with a harmonic mean of 11.3. Their density-of-states mass, that of one band with both spins which would hold as many carriers as all their valleys do, is 9.39 mₑ. At the edge's own wavevector, the next band of its spin lies 1.29 eV higher. Among the states within 0.1 eV of the edge, that vertical distance falls to about 0.99 eV. The other spin's edge lies about 1.03 eV higher.", "Holes, whose edge lies at the zone-boundary point k = (0, 0.5, 0): 1.84 mₑ at 11° from the normal to the ac plane, 9.32 at 9° from a and 82 at 5° from the normal to the ab plane, with a harmonic mean of 4.53. Their density-of-states mass, that of one band with both spins which would hold as many carriers as all their valleys do, is 4.05 mₑ. At the edge's own wavevector, the next band of its spin lies 1.06 eV lower. Among the states within 0.1 eV of the edge, that vertical distance falls to about 0.86 eV. The other spin's edge lies about 0.41 eV lower.", "HSE06 puts the conduction bottom near k = (0, 0.25, 0), so the electrons' masses may differ from these.", "The gap of these bands, 0.92 eV, is well under HSE06's, 3.17, but HSE06 can overstate the gaps of such compounds, so either may be the nearer.", "The remaining notes are on the crystal's structure and ground state.", "The crystal's relaxation began in space group R-3 with 12 atoms in the primitive cell, and didn't keep that symmetry.", "Without a U, the gap in r²SCAN of a compound with moments on an open d shell can be several times too narrow."]}, "run_times": {"this_property": ["r²SCAN single point with band energies, 5 runs (12 atoms, 256 k-points, spin-polarised): from 18 s (bands at 1 k-point) to 36 s (bands at 320 k-points) on 16 vCPUs (AMD EPYC), summing to 2.4 min.", "BoltzTraP2, band interpolation and Boltzmann transport (12 atoms, 3 bands, 446 irreducible k-points): 4 s on 4 vCPUs (AMD EPYC).", "Together these used 39 vCPU-minutes."]}}